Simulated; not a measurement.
{"formula": "Ba8MgAu2", "space_group": "C2/m", "property": "relaxed structure and formation energy", "method": {"name": "r²SCAN", "program": "dft", "known_error": "On alloys and other crystals with few anions or none in our tests, it missed measured formation enthalpies by 0.05 eV per atom and volumes by 1.5% on average. Its competing phases and elements may have used any of our builds. Put on one zero, their energies agreed within 0.13 meV per atom in nine of ten, but about one magnetic run in fifty ended in another state."}, "notes": ["A learned potential took the relaxation's first steps, and DFT finished it. No distortion of lower symmetry was looked for, except any that an order of spins or orbitals brings, so the crystal may be unstable against one.", "The values with spin–orbit coupling rest on a further run, with no atom moved. All the others leave it out.", "The hull is built from a list of measured and predicted phases of these elements, in the same method. Most of those were relaxed by a learned potential and then loosely by DFT, which in a few left the potential's cell as it was.", "In our tests the cohesive energies of 22 transition metals missed by 0.4 eV per atom on average, and a compound carries its elements' errors in proportion.", "The states at the Fermi level are averaged over about 0.1 eV.", "A label such as Ba1 counts that element's sites, in the structure's order.", "The formation energy is relative to bcc Ba, hcp Mg and fcc Au.", "Our list of phases has no other structure of this formula, so none was compared."], "caution": "Some of these results are doubtful; see the notes after them.", "structure": {"cell": {"a": 10.885, "b": 14.997, "c": 6.486, "beta": 103.17}, "sites": [["Ba", "4g", 0, 0.2558, 0], ["Ba", "4i", 0.3693, 0, 0.2175], ["Ba", "8j", 0.1883, 0.1364, 0.6005], ["Mg", "2a", 0, 0, 0], ["Au", "4h", 0, 0.3179, 0.5]], "relaxed_in": "r²SCAN", "before_relaxation": {"source": "a calculated one from the Alexandria database", "space_group": "C2/m", "cell": {"a": 10.711, "b": 15.236, "c": 6.603, "beta": 103.59}, "sites": [["Ba", "4g", 0, 0.2491, 0], ["Ba", "4i", 0.3732, 0, 0.2069], ["Ba", "8j", 0.1925, 0.1336, 0.595], ["Mg", "2a", 0, 0, 0], ["Au", "4h", 0, 0.3165, 0.5]]}}, "values": {"formation_energy_eV_per_atom": -0.264, "energy_above_hull_meV_per_atom": 66, "cohesive_energy_eV_per_atom": 2.52, "band_gap_eV": 0.0, "states_at_fermi_level_per_eV_per_atom": 1.02, "unenhanced_sommerfeld_coefficient_mJ_per_K2_per_mol_of_atoms": 2.4, "density_g_per_cm3": 4.89, "volume_Å3_per_atom": 46.86, "magnetic_order": "none", "formation_energy_with_spin_orbit_eV_per_atom": -0.267, "band_gap_with_spin_orbit_eV": 0.0, "states_at_fermi_level_with_spin_orbit_per_eV_per_atom": 1.04, "dimensions_of_bonding": 3, "is_polar": false, "nearest_neighbours_Å": {"Ba–Au": 3.37, "Ba–Mg": 3.84}, "neighbours": {"Ba1": "2 Au at 3.37 Å (148° apart), 1 Mg at 3.84 Å and 8 Ba at 4.07 to 4.35 Å", "Ba2": "2 Au at 3.41 Å (106° apart), 1 Mg at 3.95 Å and 5 Ba (2 at 4.06, 1 at 4.10 and 2 at 4.28 Å)", "Ba3": "2 Au at 3.38 and 3.66 Å, 7 Ba at 3.99 to 4.35 Å and 1 Mg at 4.19 Å", "Mg": "8 Ba (2 at 3.84, 2 at 3.95 and 4 at 4.19 Å)", "Au": "8 Ba at 3.37 to 3.66 Å"}, "energy_above_that_mixture_meV_per_atom": 66}, "notes_on_the_results": {"notes": ["In a separate calculation of its elastic constants at 0 K, a strain lowered the structure's energy, so it came out mechanically unstable. These values are for it undistorted.", "No moments survive from a start with parallel spins."]}, "run_times": {"relaxation_and_ground_state": ["The learned potential PET-MAD, first guess at the structure, which DFT may not use (11 atoms): 10 s on 4 vCPUs (AMD EPYC).", "r²SCAN single point, 2 runs (11 atoms): 18 s (80 k-points, light settings) and 93 s (24 k-points, spin-polarised) on 4 vCPUs (AMD EPYC).", "r²SCAN single point (11 atoms, 80 k-points, spin-polarised, light settings): 32 s on 16 vCPUs (AMD EPYC).", "r²SCAN relaxation, 2 runs (11 atoms): 19 s (200 k-points, 2 steps) and 31 s (80 k-points, 8 steps) on 16 vCPUs (AMD EPYC).", "r²SCAN single point with band energies (11 atoms, 96 k-points, bands at 164 k-points): 21 s on 16 vCPUs (AMD EPYC).", "r²SCAN single point with density of states (11 atoms, 45 k-points, 360-point k-mesh for the density of states): 22 s on 16 vCPUs (AMD EPYC).", "r²SCAN+SOC single point with density of states (11 atoms, 45 k-points, 360-point k-mesh for the density of states): 72 s on 16 vCPUs (AMD EPYC).", "Together these used 61 vCPU-minutes."]}}